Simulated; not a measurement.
{"formula": "AcNpO4", "space_group": "C2/c", "property": "magnetic ground state among collinear orders", "method": {"name": "r²SCAN+U (U = 1 eV on Np)", "program": "dft", "known_error": "Our tests don't give its error for the magnetic order of a compound of Np or Pu, and it can choose the wrong order, or give one to a crystal that really has none."}, "notes": ["The moments are spins alone, and a site's is that within a sphere whose radius is about 0.4 of its atom's shortest bond.", "A label such as O1 counts that element's sites, in the structure's order.", "The values with spin–orbit coupling rest on a further run, with no atom moved and the spins started along c. All the others leave it out. A small change in an actinide's spin doesn't show that the coupling matters little.", "The moments on neptunium are the spins alone, without the orbital moment, which opposes the spin and is usually as large or larger. The real moments on neptunium, and their order, may be quite different, or they may vanish."], "caution": "Some of these results are doubtful; see the notes after them.", "values": {"magnetic_order": "ferromagnetic", "kind_of_order_is_decided_in_this_method": false, "net_moment_μB_per_formula_unit": 2.0, "magnetisation_T": 0.25, "site_moments_μB": {"Np": 1.81, "O1": -0.06, "O2": -0.05}, "with_spin_orbit": {"sizes_of_spin_moments_μB": {"Np": 1.67}, "net_spin_moment_μB_per_formula_unit": 1.87}, "without_it_on_the_same_k_points": {"sizes_of_spin_moments_μB": {"Np": 1.81}, "net_spin_moment_μB_per_formula_unit": 2.0}, "list_of_orders": [{"order": "parallel spins", "energy_meV_per_magnetic_atom": 0}, {"order": "spins opposed in none of the Np–Np pairs at 3.69 Å and half at 4.46 Å", "energy_meV_per_magnetic_atom": 0.5}, {"order": "spins opposed in none of the Np–Np pairs at 3.69 Å and all at 4.46 Å", "energy_meV_per_magnetic_atom": 0.6}, {"order": "spins opposed in 1/4 of the Np–Np pairs at 3.69 Å and 1/4 at 4.46 Å", "energy_meV_per_magnetic_atom": 1.4}, {"order": "spins opposed in all of the Np–Np pairs at 3.69 Å and half at 4.46 Å", "energy_meV_per_magnetic_atom": 5.8}]}, "structure": {"cell": {"a": 7.587, "b": 11.463, "c": 5.632, "beta": 129.58}, "sites": [["Ac", "4e", 0, 0.1305, 0.25], ["Np", "4e", 0, 0.6041, 0.25], ["O", "8f", 0.1675, 0.2759, 0.6887], ["O", "8f", 0.2192, 0.4844, 0.2461]], "relaxed_in": "r²SCAN+U (U = 1 eV on Np)", "starting_structure": "a calculated one from the Open Quantum Materials Database"}, "ground_state": {"method": "r²SCAN+U", "program": "dft", "energy_above_hull_meV_per_atom": 36}, "notes_on_the_results": {"notes": ["By their coarse meshes of k-points, the list's energies can be several meV off.", "The crystal lies 36 meV per atom above another structure of this formula, one from our own calculations in space group C2/c too but with its atoms arranged differently.", "The magnetic order is undecided, since the lowest states are too close to rank with confidence. One of them has opposed spins and no net moment, and the values are for another.", "This is the lowest state found from 12 collinear starts. The list's distances and energies, per Np, are from rougher runs with fewer k-points, on the structure relaxed from parallel spins. With the full k-points, and relaxed only where that promised a gain, the best other state lies 0.3 meV per Np higher. The gap depends on the order: in r²SCAN+U and on the same k-points, another state, with opposed spins and no net moment, has a gap that is 0.11 eV wider. In the rougher runs, an opposed order at +2.8 meV per Np has a gap in r²SCAN+U that is 0.25 eV wider than parallel spins'. The list leaves out further states, from +2.8 up.", "The electrons with a U may settle in several states, and this is the lowest that a search found in this cell."]}}